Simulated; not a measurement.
{"formula": "La3Ag4Si4", "space_group": "Immm", "property": "orbital make-up of the electronic states", "method": {"name": "r²SCAN, with Löwdin's projections of the states", "program": "our DFT code", "known_error": "In our tests on 61 crystals, our DFT code and VASP agreed within 0.05 eV on a centre and 1 point on a share nine times in ten, but another choice of orbitals often changes a share by 10 to 60% of itself, and typically moves a centre by 0.1 eV, or by 0.3 for an early metal's d and 0.7 for a metal's p."}, "notes": ["Our DFT code projects the states on free atoms' orbitals, made orthogonal by Löwdin's method, and our own script averages over energy, so counts and shares are approximate.", "A shell's centre is the mean energy of the middle 80% of its filled states, over all its element's atoms, and its marks are the means around their 10% and 90% points. Its count includes its share of the bonds, so a formally empty shell has one too.", "Energies are from the Fermi level, and states are counted down to −12 eV, or −17 for La 5d and Si 3p. A shell may have gaps between its marks, so its centre is a mean and needn't be a level. Weight in a distant band can pull a mark far out, and the centre too.", "Densities of states are of both spins, and are converged to about 5%, except beside narrow peaks and in dips. Those at the Fermi level are averaged over about 0.1 eV, so beside a steep edge they take in its tail.", "The rest of the states lies in shells that aren't named, such as most elements' outer s, or in no orbital, as between the atoms. Most metals' empty p shells aren't projected on, so their neighbours' counts and shares take in part of that weight.", "The d shell of La is wide enough to take in part of the neighbours' states, so its weight in the filled states and at the Fermi level can be too high.", "The f shell of La is empty in the free atom, so its count is mixed in from other states, and its weight in the filled states and at the Fermi level depends much on the projection."], "values": {"filled_shells": {"La 5d": {"electrons_per_atom": 2.2, "centre_eV": -2.4, "lower_mark_eV": -7.1, "upper_mark_eV": -0.4}, "La 4f": {"electrons_per_atom": 0.2, "centre_eV": -1.8, "lower_mark_eV": -5.7, "upper_mark_eV": -0.3}, "Ag 4d": {"electrons_per_atom": 9.7, "centre_eV": -5.1, "lower_mark_eV": -5.9, "upper_mark_eV": -4.0}, "Si 3p": {"electrons_per_atom": 3.2, "centre_eV": -2.31, "lower_mark_eV": -5.7, "upper_mark_eV": -0.6}}, "states_at_the_fermi_level_per_eV_per_atom": 0.28, "mean_states_per_eV_per_atom_in_ranges_from_the_fermi_level": {"−1.5 to 0 eV": 0.63, "−0.3 to 0 eV": 0.33, "0 to 0.3 eV": 0.2, "0 to 1.5 eV": 0.32}, "shares_at_the_fermi_level_percent": {"La 5d": 44, "Si 3p": 35, "Ag 4d": 9, "La 4f": 5, "the rest": 7}, "states_at_the_fermi_level_per_eV_per_atom_of_its_element": {"La 5d": 0.45, "La 4f": 0.047, "Ag 4d": 0.067, "Si 3p": 0.27}}, "structure": {"cell": {"a": 4.491, "b": 7.112, "c": 14.81}, "sites": [["La", "2a", 0, 0, 0], ["La", "4j", 0.5, 0, 0.3692], ["Ag", "8l", 0, 0.3068, 0.3345], ["Si", "4h", 0, 0.1706, 0.5], ["Si", "4i", 0, 0, 0.2155]], "relaxed_in": "r²SCAN", "starting_structure": "a calculated one from the Open Quantum Materials Database"}, "ground_state": {"method": "r²SCAN", "program": "our DFT code", "energy_above_hull_meV_per_atom": 41, "magnetic_order": "none"}, "notes_on_the_results": {"notes": ["Within 1.5 eV of the Fermi level the density of states, per eV and atom and averaged over about 0.1 eV, is highest (0.93) at −0.75 eV. It stays above half of that from −1.58 to −0.43 eV, which reaches beyond those 1.5 eV. Within 1.5 eV of the Fermi level it is lowest (0.16) at +0.60 eV."]}, "run_times": {"this_property": ["Our DFT code, r²SCAN single point with density of states (11 atoms, 8×8×8 k-mesh, 15×15×15 k-mesh for the density of states): 58 s on 16 vCPUs (AMD EPYC)."]}}